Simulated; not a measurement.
{"formula": "LiPuCl6", "space_group": "P-31m", "property": "effective masses", "method": {"name": "r²SCAN+rVV10 without spin–orbit coupling or phonons, as the bare bands' conductivity masses, averaged over each edge's carriers at 300 K", "program": "The DFT code and BoltzTraP2 26.3.1"}, "notes": ["A carrier's mass is the harmonic mean over directions.", "The distance to the next band is the least at one k-point, among the states within 0.1 eV of the edge.", "The masses are averaged over magnetic domains.", "The moments are held in their order, which a real crystal may have lost at 300 K. Another order, even of nearly the same energy, can halve or double a heavy mass.", "In reality an actinide's 5f bands are much changed by spin–orbit coupling and by correlation, which are left out, so the figures for any edge that is made of them are only a rough guide.", "The remaining notes are on the crystal's structure and ground state.", "A partly filled 5f shell has several states in r²SCAN, and a calculation can end in one that is up to 0.1 eV per atom above the lowest, with another gap and another ranking of the magnetic orders.", "r²SCAN puts the filled 5f levels of plutonium too high and the empty ones too low, so the real gap may be much wider than r²SCAN's, as it was by 1.5 to 2 eV in our tests of three dioxides.", "r²SCAN+rVV10 can choose the wrong magnetic order, or give one to a crystal that really has none."], "caution": "Some of these results are doubtful; see the notes after them.", "values": {"electron_mass_mₑ": 18, "electron_masses_by_direction_mₑ": {"in the ab plane": 17, "along c": 20}, "electron_density_of_states_mass_mₑ": 9.9, "effective_density_of_conduction_states_at_300_K_per_cm3": 7.8e+20, "distance_to_the_next_conduction_band_of_its_spin_eV": 0.16, "hole_mass_mₑ": 6.0, "hole_masses_by_direction_mₑ": {"in the ab plane": 17, "along c": 2.6}, "hole_density_of_states_mass_mₑ": 8.2, "effective_density_of_valence_states_at_300_K_per_cm3": 5.8e+20, "distance_to_the_next_valence_band_of_its_spin_eV": 0.0}, "structure": {"cell": {"a": 6.217, "c": 6.411}, "sites": [["Li", "1a", 0, 0, 0], ["Pu", "1b", 0, 0, 0.5], ["Cl", "6k", 0.3165, 0, 0.2555]], "relaxed_in": "r²SCAN+rVV10", "starting_structure": "a calculated one from the Alexandria database"}, "ground_state": {"method": "r²SCAN+rVV10", "program": "dft", "energy_above_hull_meV_per_atom": 101, "magnetic_order": "antiferromagnetic", "kind_of_order_is_decided_in_this_method": false}, "notes_on_the_results": {"notes": ["The gap of these bands, 0.99 eV, is well under HSE06's, 2.04, so their edges may be other states than the real ones, or have other shapes.", "The magnetic cell is twice as large as the crystal's primitive cell. That folds the bands, so the next band can be the same one, brought from another wavevector.", "The remaining notes are on the crystal's structure and ground state.", "The ground state's moments on plutonium are the spins alone, without the orbital moments that spin–orbit coupling brings. The real moments on plutonium, and their order, may be quite different, or they may vanish.", "The magnetic order is undecided, since the lowest states are too close to rank with confidence.", "The gap depends on the order: in r²SCAN+rVV10 and on the same k-points, another state, with a net moment of 3.0 μB per formula unit, has a gap that is 0.11 eV narrower."], "on_the_method": {"known_error": "We have no test on magnets or on bands as narrow as its electrons' and holes', whose masses depend strongly on the functional, and whose real carriers often hop as small polarons."}}, "run_times": {"this_property": ["r²SCAN+rVV10 single point with band energies, 5 runs (16 atoms, 108 k-points, spin-polarised): from 45 s (bands at 9 k-points) to 2.2 min (bands at 320 k-points) on 16 vCPUs, summing to 7.0 min.", "BoltzTraP2, band interpolation and Boltzmann transport (16 atoms, 22 bands, 293 irreducible k-points): 7 s on 4 vCPUs (AMD EPYC).", "Together these used 1.9 vCPU-hours."]}}